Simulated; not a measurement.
{"formula": "Mg4IrIn3", "space_group": "P4/mmm", "property": "orbital make-up of the electronic states", "method": {"name": "r²SCAN, with Löwdin's projections of the states", "program": "our DFT code", "known_error": "In our tests on 61 crystals, our DFT code and VASP agreed within 0.05 eV on a centre and 1 point on a share nine times in ten, but another choice of orbitals often changes a share by 10 to 60% of itself, and typically moves a centre by 0.1 eV, or by 0.3 for an early metal's d and 0.7 for a metal's p."}, "notes": ["Our DFT code projects the states on free atoms' orbitals, made orthogonal by Löwdin's method, and our own script averages over energy, so counts and shares are approximate.", "A shell's centre is the mean energy of the middle 80% of its filled states, over all its element's atoms, and its marks are the means around their 10% and 90% points. Its count includes its share of the bonds, so a formally empty shell has one too.", "Energies are from the Fermi level, and states are counted down to −12 eV, or −17 for In 5s and In 5p. A shell may have gaps between its marks, so its centre is a mean and needn't be a level. Weight in a distant band can pull a mark far out, and the centre too.", "Densities of states are of both spins, and are converged to about 5%, except beside narrow peaks and in dips. Those at the Fermi level are averaged over about 0.1 eV, so beside a steep edge they take in its tail.", "The rest of the states lies in shells that aren't named, such as most elements' outer s, or in no orbital, as between the atoms. Most metals' empty p shells aren't projected on, so their neighbours' counts and shares take in part of that weight.", "These states are calculated without spin–orbit coupling, which would split In 5p and Ir 5d."], "structure": {"cell": {"a": 3.174, "c": 16.33}, "sites": [["Mg", "2g", 0, 0, 0.0891], ["Mg", "2g", 0, 0, 0.3627], ["Ir", "1c", 0.5, 0.5, 0], ["In", "1d", 0.5, 0.5, 0.5], ["In", "2h", 0.5, 0.5, 0.2276]], "relaxed_in": "r²SCAN", "starting_structure": "a calculated one from the Alexandria database"}, "values": {"filled_shells": {"Ir 5d": {"electrons_per_atom": 8.7, "centre_eV": -2.19, "lower_mark_eV": -3.8, "upper_mark_eV": -0.9}, "In 5s": {"electrons_per_atom": 1.4, "centre_eV": -5.48, "lower_mark_eV": -8.5, "upper_mark_eV": -1.5}, "In 5p": {"electrons_per_atom": 2.7, "centre_eV": -3.08, "lower_mark_eV": -6.9, "upper_mark_eV": -0.6}}, "states_at_the_fermi_level_per_eV_per_atom": 0.35, "mean_states_per_eV_per_atom_in_ranges_from_the_fermi_level": {"−1.5 to 0 eV": 0.52, "−0.3 to 0 eV": 0.33, "0 to 0.3 eV": 0.32, "0 to 1.5 eV": 0.34}, "shares_at_the_fermi_level_percent": {"In 5p": 46, "Ir 5d": 13, "In 5s": 10, "the rest": 31}, "states_at_the_fermi_level_per_eV_per_atom_of_its_element": {"Ir 5d": 0.37, "In 5s": 0.096, "In 5p": 0.43}}, "ground_state": {"method": "r²SCAN", "program": "our DFT code", "energy_above_hull_meV_per_atom": 46, "magnetic_order": "none"}, "notes_on_the_results": {"notes": ["Within 1.5 eV of the Fermi level the density of states, per eV and atom and averaged over about 0.1 eV, is highest (0.76) at −1.20 eV. Within 1.5 eV of the Fermi level it is lowest (0.32) at +0.15 eV."]}, "run_times": {"this_property": ["Our DFT code, r²SCAN single point with density of states (8 atoms, 363 k-points, 1,764-point k-mesh for the density of states): 13 s on 16 vCPUs (AMD EPYC)."]}}